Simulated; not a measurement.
{"formula": "Ba3ScUS6", "space_group": "R-3c", "property": "electric field gradients and quadrupole couplings", "method": {"name": "r²SCAN+rVV10", "program": "dft", "known_error": "In our tests on 74 crystals, none a known magnet or with a U, 83 quadrupole couplings lay typically 10% from the measured ones, but small ones can be far off, and in four salts with nearly degenerate d orbitals Fe's Mössbauer splittings were mostly 1.6 to 3 times too large."}, "notes": ["The gradients are for atoms at rest. Vzz is the tensor's principal value of largest size. A coupling is the size of eQVzz/h, for the isotope's tabulated quadrupole moment Q (Stone, IAEA, INDC(NDS)-0833, 2021).", "Spin–orbit coupling is left out, which can move the gradients at and beside U. In our tests it moved some heavy elements' by next to nothing, and Bi's in Bi₂Se₃ by over half.", "The remaining notes are on the crystal's structure and ground state.", "A partly filled 5f shell has several states in r²SCAN, and a calculation can end in one that is up to 0.1 eV per atom above the lowest, with another gap and another ranking of the magnetic orders.", "The ground state's moments on uranium are the spins alone, without the orbital moments that spin–orbit coupling brings. The real moments on uranium, and their order, may be quite different, or they may vanish.", "r²SCAN puts the filled 5f levels of uranium too high and the empty ones too low, so the real gap may be much wider than r²SCAN's.", "r²SCAN+rVV10 can choose the wrong magnetic order, or give one to a crystal that really has none."], "caution": "The crystal's structure or ground state is in some doubt; see the notes after the results.", "structure": {"cell": {"a": 12.112, "c": 13.893}, "sites": [["Ba", "18e", 0.3761, 0, 0.25], ["Sc", "6b", 0, 0, 0], ["U", "6a", 0, 0, 0.25], ["S", "36f", 0.0235, 0.181, 0.3865]], "relaxed_in": "r²SCAN+rVV10", "starting_structure": "a guess, made by putting other elements into another crystal's structure, and relaxing or resizing it with learned potentials"}, "values": {"sites": {"Ba": {"Vzz_1e21_V_per_m2": 5.26, "asymmetry": 0.09, "isotope": "137Ba", "quadrupole_coupling_size_MHz": 30.0, "highest_NQR_line_MHz": 15.0}, "Sc": {"Vzz_1e21_V_per_m2": -1.72, "asymmetry": 0.11, "Vzz_axis": "along c", "isotope": "45Sc", "quadrupole_coupling_size_MHz": 9.13, "highest_NQR_line_MHz": 1.95}, "U": {"Vzz_1e21_V_per_m2": null}, "S": {"Vzz_1e21_V_per_m2": -0.83, "asymmetry": 0.36, "isotope": "33S", "quadrupole_coupling_size_MHz": 1.39, "highest_NQR_line_MHz": 0.711}}}, "ground_state": {"method": "r²SCAN+rVV10", "program": "dft", "energy_above_hull_meV_per_atom": 0, "magnetic_order": "ferromagnetic", "kind_of_order_is_decided_in_this_method": false}, "notes_on_the_results": {"notes": ["In 10²¹ V/m², Vzz comes out as −42.9 (asymmetry 0.10) at U. That isn't given as a value, since the f shell may be partly filled, and this calculation can't be relied on for which of its orbitals are filled.", "Among the atoms of Sc, Vzz lies along 2 different directions.", "The gradients are those of the magnetic state, whose order, uneven filling of the orbitals or slight distortion can give a site a gradient or an asymmetry that the structure's symmetry forbids. Where it makes a site's atoms differ, the largest is given. Vzz runs from −0.83 to +0.74 at S. An NQR line leaves out the hyperfine field of that order, which would split it.", "The remaining notes are on the crystal's structure and ground state.", "The magnetic order is undecided, since the lowest states are too close to rank with confidence.", "A distortion to a lower symmetry shifts atoms by up to 0.01 Å, which is averaged out in the structure that is given."]}, "run_times": {"this_property": ["r²SCAN+rVV10 single point with electric field gradients, 2 runs (22 atoms, spin-polarised): 2.7 min (144 k-points) and 6.0 min (360 k-points) on 16 vCPUs (Intel Xeon)."]}}